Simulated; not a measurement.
{"formula": "Sr2MgZn5", "space_group": "Cmcm", "property": "relaxed structure and formation energy", "method": {"name": "r²SCAN", "program": "dft", "known_error": "On alloys and other crystals with few anions or none in our tests, it missed measured formation enthalpies by 0.05 eV per atom and volumes by 1.5% on average. Its competing phases and elements may have used any of our builds. Put on one zero, their energies agreed within 0.13 meV per atom in nine of ten, but about one magnetic run in fifty ended in another state."}, "notes": ["A learned potential took the relaxation's first steps, and DFT finished it. No distortion of lower symmetry was looked for, except any that an order of spins or orbitals brings, so the crystal may be unstable against one.", "The hull is built from a list of measured and predicted phases of these elements, in the same method. Most of those were relaxed by a learned potential and then loosely by DFT, which in a few left the potential's cell as it was.", "The states at the Fermi level are averaged over about 0.1 eV.", "A label such as Sr1 counts that element's sites, in the structure's order.", "The formation energy is relative to fcc Sr (ferromagnetic in r²SCAN, unlike the real metal; the moments lower that metal by about 8 meV per Sr atom), hcp Mg and hcp Zn.", "Our list of phases has no other structure of this formula, so none was compared."], "values": {"formation_energy_eV_per_atom": -0.155, "energy_above_hull_meV_per_atom": 73, "cohesive_energy_eV_per_atom": 1.74, "band_gap_eV": 0.0, "states_at_fermi_level_per_eV_per_atom": 0.58, "unenhanced_sommerfeld_coefficient_mJ_per_K2_per_mol_of_atoms": 1.38, "density_g_per_cm3": 4.75, "volume_Å3_per_atom": 22.99, "magnetic_order": "none", "dimensions_of_bonding": 3, "is_polar": false, "nearest_neighbours_Å": {"Zn–Zn": 2.58, "Mg–Zn": 2.81, "Sr–Zn": 3.24}, "neighbours": {"Sr1": "10 Zn (2 at 3.28, 4 at 3.51 and 4 at 3.72 Å) and 4 Mg at 3.44 Å", "Sr2": "13 Zn at 3.24 to 3.46 Å and 2 Mg at 3.39 Å", "Mg": "3 Zn at 2.81 Å and 6 Sr (2 at 3.39 and 4 at 3.44 Å)", "Zn1": "6 Zn (2 at 2.60 and 4 at 2.93 Å), 1 Mg at 2.81 Å and 5 Sr (1 at 3.25 and 4 at 3.72 Å)", "Zn2": "6 Zn (3 at 2.58 to 2.59 and 3 at 2.93 to 2.98 Å) and 4 Sr (2 at 3.24, 1 at 3.28 and 1 at 3.46 Å)", "Zn3": "4 Zn (2 at 2.58, 1 at 2.60 and 1 at 2.98 Å), 1 Mg at 2.81 Å and 5 Sr (2 at 3.34, 1 at 3.39 and 2 at 3.51 Å)"}, "lowest_mixture_of_other_formulas": [{"formula": "SrZn2", "space_group": "Imma", "share_of_atoms": 0.482, "formation_energy_eV_per_atom": -0.246, "structure_is_from": "the Materials Project"}, {"formula": "SrMgZn5", "space_group": "Pnma", "share_of_atoms": 0.375, "formation_energy_eV_per_atom": -0.232, "structure_is_by_analogy": true}, {"formula": "SrMg2Zn", "space_group": "Cmcm", "share_of_atoms": 0.143, "formation_energy_eV_per_atom": -0.156, "structure_is_from": "Alexandria"}], "energy_above_that_mixture_meV_per_atom": 73}, "structure": {"cell": {"a": 4.535, "b": 17.172, "c": 9.445}, "sites": [["Sr", "4a", 0, 0, 0], ["Sr", "4c", 0, 0.2075, 0.25], ["Mg", "4c", 0, 0.5606, 0.25], ["Zn", "4c", 0, 0.3969, 0.25], ["Zn", "8f", 0, 0.1808, 0.6127], ["Zn", "8f", 0, 0.3443, 0.5084]], "relaxed_in": "r²SCAN", "before_relaxation": {"source": "a calculated one from the Alexandria database", "space_group": "Cmcm", "cell": {"a": 4.659, "b": 17.367, "c": 9.362}, "sites": [["Sr", "4a", 0, 0, 0], ["Sr", "4c", 0, 0.208, 0.25], ["Mg", "4c", 0, 0.5611, 0.25], ["Zn", "4c", 0, 0.3997, 0.25], ["Zn", "8f", 0, 0.183, 0.6104], ["Zn", "8f", 0, 0.343, 0.5115]]}}, "notes_on_the_results": {"notes": ["No lower state came from starting with parallel spins."]}, "run_times": {"relaxation_and_ground_state": ["The learned potential PET-MAD, first guess at the structure, which DFT may not use (16 atoms): 10 s on 4 vCPUs (Intel Xeon).", "r²SCAN single point, 2 runs (16 atoms): 14 s (80 k-points, light settings) and 38 s (45 k-points, spin-polarised) on 4 vCPUs (AMD EPYC).", "r²SCAN single point, 3 runs (16 atoms): from 8 s to 18 s (both of those: 80 k-points, spin-polarised, light settings) on 16 vCPUs (AMD EPYC), summing to 37 s.", "r²SCAN relaxation (16 atoms, 120 k-points, 5 steps): 13 s on 16 vCPUs (AMD EPYC).", "r²SCAN single point with band energies (16 atoms, 144 k-points, bands at 142 k-points): 25 s on 16 vCPUs (Intel Xeon).", "Together these used 24 vCPU-minutes."]}}